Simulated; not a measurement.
{"formula": "V3FeAs4", "space_group": "Pm", "property": "altermagnetism and spin splitting", "method": {"name": "r²SCAN", "program": "dft", "known_error": "Its classing of a given order agreed with a second analysis for all 137 antiferromagnets in our tests, so it is as sure as the calculated order and structure."}, "notes": ["The remaining notes are on the crystal's structure and ground state.", "r²SCAN puts the magnetic metals Cr, Fe and Co too low in energy beside many of their compounds, so one that has been made can seem unstable, most of all where that element is among its competing phases.", "r²SCAN can give a metal moments that are too large, or that the real one lacks, and can choose the wrong order.", "r²SCAN's large moments on V made several metals' volumes over 5% too large in our tests."], "caution": "The crystal's structure or ground state is in some doubt; see the notes after the results.", "structure": {"cell": {"a": 5.72, "b": 3.493, "c": 6.386, "beta": 90.27}, "sites": [["V", "1a", 0, 0, 0], ["V", "1a", 0.5021, 0, 0.0697], ["V", "1b", 0.5083, 0.5, 0.4928], ["Fe", "1b", 0.0098, 0.5, 0.5744], ["As", "1a", 0.2814, 0, 0.7002], ["As", "1a", 0.8, 0, 0.3624], ["As", "1b", 0.2152, 0.5, 0.2107], ["As", "1b", 0.7175, 0.5, 0.8531]], "relaxed_in": "r²SCAN", "starting_structure": "a calculated one from the Open Quantum Materials Database"}, "values": {"is_altermagnet": false, "largest_spin_moment_within_a_sphere_μB": 2.63}, "ground_state": {"method": "r²SCAN", "program": "dft", "energy_above_hull_meV_per_atom": 38, "magnetic_order": "antiferromagnetic"}, "notes_on_the_results": {"notes": ["In the calculated order, spins are opposed in all of the V1–V2 pairs at 2.88 Å and in all at 2.90 Å. An element's sites are numbered as they come in the structure. The real crystal's pattern can be another.", "It isn't an altermagnet, since a translation takes one spin's atoms to the other's, which makes the two spins' bands the same at every k-point. None of the orders that were searched is one.", "The remaining notes are on the crystal's structure and ground state.", "In its magnetic order, a distortion strains the crystal by up to 0.3% and shifts atoms by up to 0.03 Å, which is averaged out in the structure that is given."]}}